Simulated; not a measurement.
{"formula": "Li4LaAg5", "space_group": "P4/mmm", "property": "vacancy", "of": {"defect": "Li vacancy", "site": ["Li", "2g", 0, 0, 0.2292], "charge": 0}, "method": {"name": "r²SCAN supercell, relaxed in a fixed cell", "program": "dft", "known_error": "In 25 pure metals the vacancy's energy was 0.3 eV from the measured one on average and up to 1.1 eV off; no alloy or metallic compound was checked, and of magnetic compounds only two oxides, whose O vacancies were 0.3 and 0.9 eV too high."}, "notes": ["It is in a supercell of 80 atoms that repeats every 9.4 Å.", "In the compound the chemical potential of Li is at most its element's, and wherever it is lower, the vacancy costs less by as much.", "An element's sites are numbered in the order in which the structure lists them."], "caution": "Some of these results are doubtful; see the notes after them.", "structure": {"cell": {"a": 3.334, "c": 16.134}, "sites": [["Li", "2g", 0, 0, 0.2292], ["Li", "2g", 0, 0, 0.4098], ["La", "1a", 0, 0, 0], ["Ag", "1d", 0.5, 0.5, 0.5], ["Ag", "2h", 0.5, 0.5, 0.1427], ["Ag", "2h", 0.5, 0.5, 0.3204]], "relaxed_in": "r²SCAN", "starting_structure": "a calculated one from the Alexandria database"}, "values": {"formation_energy_with_its_atom_put_in_its_element_eV": 1.07, "the_same_with_no_atom_moved_eV": 1.18, "element_as": "bcc Li (space group Im-3m)", "change_of_net_moment_muB": 0.1}, "ground_state": {"method": "r²SCAN", "program": "dft", "energy_above_hull_meV_per_atom": 48, "magnetic_order": "none"}, "notes_on_the_results": {"notes": ["Another defect let the crystal relax to a form that is 5 meV per atom lower, so the crystal may be unstable, though in a metal so small a gain may come from the sampling of k-points.", "Of the sites that DFT relaxed, the cheapest is Li1.", "Relaxing moves the nearest atoms: 8 Ag by 0.09 to 0.19 Å inwards; 1 Li by 0.01 Å inwards.", "A learned potential (PET-OMat) gave DFT its first guesses. It finds the crystal itself ready to distort, which may be its own error, so it didn't look for other minima, and one may be lower. Also relaxed: Li2, 0.04 eV higher (its largest move is Ag's 0.17 Å)."]}, "run_times": {"this_property": ["The learned potential PET-OMat, relaxations of a supercell with a vacancy (79 atoms, 2 defect positions): 47 s on 16 vCPUs (AMD EPYC).", "r²SCAN relaxation in a fixed cell, 5 runs (18 k-points): from 49 s (80 atoms, 4 steps) to 1.9 min (79 atoms, 5 steps) on 16 vCPUs, summing to 7.5 min.", "r²SCAN single point, 9 runs (79 atoms, spin-polarised): from 88 s (18 k-points) to 10 min (100 k-points) on 16 vCPUs, summing to 33 min.", "r²SCAN single point, 2 runs (10 atoms): 10 s (144 k-points) and 25 s (800 k-points) on 4 vCPUs (Intel Xeon).", "Together these used 11 vCPU-hours.", "Its runs, timed or not, include those on the perfect crystal, but not any shared ones behind its element's energy."]}}